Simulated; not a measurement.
{"formula": "BiSbTe3", "space_group": "P2/m", "property": "Raman spectrum", "method": {"name": "harmonic modes at Γ, from force constants by displacements in r²SCAN+rVV10, and Born charges and Raman tensors by perturbation theory in r²SCAN, with Placzek's formula for a powder's areas at 532 nm and 300 K, off resonance", "program": "The DFT code, with our own scripts for the modes, their symmetries and their areas", "known_error": "In our tests on 40 insulators, half of 110 measured Raman lines were met within 1.4%, and nine in ten within 7%."}, "notes": ["Strongest means of largest area. Widths aren't calculated, and a narrow line may stand taller.", "Only a few kinds of bond are examined in naming a mode's motion, so it may also stretch others.", "The vibrations are calculated without spin–orbit coupling, which can shift them with such heavy atoms.", "The remaining notes are on the crystal's structure and ground state.", "The ground state's two gaps alone don't show whether spin–orbit coupling has inverted the bands.", "Without spin–orbit coupling, the gap in r²SCAN+rVV10 of a compound of Pb, Bi or Po can be far wider than the real one, as it is in PbTe and Bi₂Te₃.", "With spin–orbit coupling a gap in r²SCAN+rVV10 is usually too narrow, unless the bands are inverted, so it needn't be nearer the real one than the gap without."], "caution": "Some of these results are doubtful; see the notes after them.", "structure": {"cell": {"a": 7.521, "b": 4.338, "c": 10.715, "beta": 103.49}, "sites": [["Bi", "2m", 0.3964, 0, 0.1946], ["Sb", "2n", 0.1015, 0.5, 0.8087], ["Te", "1a", 0, 0, 0], ["Te", "1e", 0.5, 0.5, 0], ["Te", "2m", 0.207, 0, 0.6467], ["Te", "2n", 0.2762, 0.5, 0.3593]], "relaxed_in": "r²SCAN+rVV10", "starting_structure": "an ordered model of a disordered alloy, made by putting other elements into a structure from the Materials Project or the Crystallography Open Database and relaxing it with the learned potential PET-OMat"}, "values": {"lines_allowed_by_symmetry": 12, "strongest_line_cm-1": null, "strongest_line_percent_of_area": null, "strongest_line_efficiency_1e-9_per_cm_per_sr": null, "total_efficiency_1e-9_per_cm_per_sr": null, "lines": [{"frequency_cm-1": 42, "symmetry": "Bg", "area_percent_of_strongest": null, "kinetic_energy_and_motion": "Bi 54%, Te 31%, Sb 16%"}, {"frequency_cm-1": 42, "symmetry": "Ag", "area_percent_of_strongest": null, "kinetic_energy_and_motion": "Bi 45%, Te 33%, Sb 22%"}, {"frequency_cm-1": 55, "symmetry": "Ag", "area_percent_of_strongest": null, "kinetic_energy_and_motion": "Bi 53%, Te 29%, Sb 18%"}, {"frequency_cm-1": 56, "symmetry": "Bg", "area_percent_of_strongest": null, "kinetic_energy_and_motion": "Te 45%, Sb 39%, Bi 17%"}, {"frequency_cm-1": 65, "symmetry": "Ag", "area_percent_of_strongest": null, "kinetic_energy_and_motion": "Te 58%, Sb 28%"}, {"frequency_cm-1": 77, "symmetry": "Ag", "area_percent_of_strongest": null, "kinetic_energy_and_motion": "Te 63%, Bi 19%, Sb 18%"}, {"frequency_cm-1": 95, "symmetry": "Bg", "area_percent_of_strongest": null, "kinetic_energy_and_motion": "Te 60%, Sb 21%, Bi 19%; stretches Bi–Te and Sb–Te"}, {"frequency_cm-1": 108, "symmetry": "Ag", "area_percent_of_strongest": null, "kinetic_energy_and_motion": "Te 76%; stretches Bi–Te"}, {"frequency_cm-1": 111, "symmetry": "Ag", "area_percent_of_strongest": null, "kinetic_energy_and_motion": "Te 67%, Bi 18%, Sb 15%; stretches Bi–Te and Sb–Te"}, {"frequency_cm-1": 112, "symmetry": "Bg", "area_percent_of_strongest": null, "kinetic_energy_and_motion": "Te 64%, Sb 25%; stretches Sb–Te and Bi–Te"}, {"frequency_cm-1": 144, "symmetry": "Ag", "area_percent_of_strongest": null, "kinetic_energy_and_motion": "Sb 43%, Te 32%, Bi 25%; stretches Sb–Te and Bi–Te"}, {"frequency_cm-1": 161, "symmetry": "Ag", "area_percent_of_strongest": null, "kinetic_energy_and_motion": "Sb 46%, Te 41%; stretches Sb–Te"}], "optical_modes_by_where_symmetry_allows_them": {"Raman": "8Ag + 4Bg", "infrared": "5Au + 10Bu"}, "mean_electronic_permittivity": 29.36}, "ground_state": {"method": "r²SCAN+rVV10", "program": "dft", "energy_above_hull_meV_per_atom": 0, "magnetic_order": "none"}, "notes_on_the_results": {"notes": ["In r²SCAN+rVV10 the least direct gap is only 0.47 eV, under our limit of 0.7 eV, below which a response of third order depends strongly on the gap, and may not be converged. So the lines' areas are unsettled, and nothing that rests on them counts as a value.", "Its lines under 50 cm⁻¹ aren't counted among the strongest, in the shares or in the efficiencies. They lie close to the laser's own line, and their areas go nearly as the inverse square of an unsure frequency. As calculated, and in percent of the strongest line above 50 cm⁻¹, those areas are 3 at 42 and 4 at 42 cm⁻¹.", "By the unsettled areas, the line of largest area above 50 cm⁻¹, at 112 cm⁻¹ and of symmetry Bg, has an efficiency of 728083 × 10⁻⁹ per cm and steradian, and 31% of the area of all the lines above 50 cm⁻¹. Together, they have 2311419 × 10⁻⁹ per cm and steradian.", "The line at 111 cm⁻¹ is 83% as strong as the strongest, so a small error could make them change places.", "A spectrum might not resolve the strongest and the line at 111.4 cm⁻¹. As one line, they would have an efficiency of 1335397 × 10⁻⁹ per cm and steradian, but only vibrations that symmetry makes equal count as one line here.", "In the vibration at 112 cm⁻¹, with the largest move of an atom taken as 0.1 Å, the first-order changes of length include −0.14 to +0.14 Å for Sb–Te (2.99 to 3.21 Å long, and changing most at 3.00) and −0.10 to +0.10 Å for Bi–Te (3.06 to 3.23 Å long, and changing most at 3.06).", "With a least direct gap of only 0.47 eV in r²SCAN+rVV10, the Raman strengths are rough, and in our test a gap of 1.2 eV gave ZnO the wrong strongest line. They grow fast as a gap narrows, so any error in the gap shows in them, and a laser of 2.33 eV that is near the real gap, or above it, gives other strengths, by resonance.", "A separate calculation of its harmonic spectrum, by frozen waves, found no imaginary mode at its own wavevectors."]}, "run_times": {"this_property": ["r²SCAN+rVV10 finite-difference Γ-point phonons with their ground state (10 atoms, 120 k-points): 2.5 min on 16 vCPUs (AMD EPYC).", "r²SCAN DFPT permittivity and Born charges with their ground state (10 atoms, 120 k-points, further k-points of its own for the field's response): 3.1 min on 16 vCPUs (AMD EPYC).", "r²SCAN DFPT Raman tensors and χ⁽²⁾ with their ground state (10 atoms, 54 k-points, 675-point k-mesh for the density and further k-points of its own for the field's response): 71 min on 16 vCPUs (AMD EPYC).", "Together these used 20 vCPU-hours."]}}